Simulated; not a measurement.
{"formula": "Y8C3S", "space_group": "R-3m", "property": "plasma frequency and Fermi velocity", "method": {"name": "r²SCAN+rVV10", "program": "The DFT code and BoltzTraP2 26.3.1", "known_error": "In our tests on 28 metals, its plasma frequencies missed the measured ones by 13% in the median and were mostly too high, most of all in the magnets Fe and FeSn, at 1.7 and 2.6 times the measured."}, "notes": ["BoltzTraP2 interpolated the bands from 85 irreducible k-points. The sums over the Fermi surface are at 300 K, without spin–orbit coupling. The plasma frequency is Drude's, unscreened. All electrons are taken to have one mean free path λ, which isn't calculated. Correlations that make electrons heavier are left out.", "These are the figures of the magnetic order that is given, and can change much with that order."], "caution": "The crystal's structure or ground state is in some doubt; see the notes after the results.", "structure": {"cell": {"a": 7.353, "c": 18.322}, "sites": [["Y", "6c", 0, 0, 0.2398], ["Y", "18h", 0.1549, 0.8451, 0.0905], ["C", "9d", 0.5, 0, 0.5], ["S", "3b", 0, 0, 0.5]], "relaxed_in": "r²SCAN+rVV10", "starting_structure": "a calculated one from the Alexandria database"}, "values": {"plasma_frequency_eV": 2.37, "rms_fermi_velocity_1e5_m_per_s": 3.11, "resistivity_times_mean_free_path_1e-16_ohm_m2": 29.0, "lowest_plasma_frequency_eV": 1.45, "highest_plasma_frequency_eV": 2.72, "resistivity_times_mean_free_path_along_best_axis_1e-16_ohm_m2": 22.4, "resistivity_times_mean_free_path_along_worst_axis_1e-16_ohm_m2": 70.6, "spin_polarisation_of_current_percent": 1}, "ground_state": {"method": "r²SCAN+rVV10", "program": "dft", "energy_above_hull_meV_per_atom": 49, "magnetic_order": "ferromagnetic", "kind_of_order_is_decided_in_this_method": false}, "notes_on_the_results": {"notes": ["The plasma frequency is 2.72 eV in the ab plane and 1.45 along c, with a root mean square of 2.37.", "The resistivity times λ is 22.4 × 10⁻¹⁶ Ω m² in the ab plane and 70.6 along c, with a harmonic mean of 29.0.", "The mean plasma frequency is 1.69 eV for the majority spin and 1.67 eV for the minority spin, which add in squares. In these sums the two spins have 0.26 and 0.27 states per eV and atom, with root-mean-square velocities of 3.15 and 3.08 × 10⁵ m/s. With one relaxation time, the current's spin polarisation is 1%, in favour of the majority spin.", "The remaining notes are on the crystal's structure and ground state.", "The magnetic order is undecided, since the lowest states are too close to rank with confidence. DFT often gives a metal weak moments that the real one lacks, so this one's may not be real."]}, "run_times": {"this_property": ["r²SCAN+rVV10 single point with band energies, 3 runs (12 atoms, 7×7×7 k-mesh, spin-polarised): from 22 s (bands at 40 k-points) to 43 s (bands at 320 k-points) on 16 vCPUs (AMD EPYC), summing to 89 s.", "BoltzTraP2, band interpolation and Boltzmann transport, 2 runs (12 atoms): 3 s (9 bands, 40 irreducible k-points) and 4 s (10 bands, 85 irreducible k-points) on 4 vCPUs (AMD EPYC).", "Together these used 24 vCPU-minutes."]}}